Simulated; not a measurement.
{"material": "amorphous Si₂₅Se₆₀Te₁₅", "family": "infrared chalcogenide glasses", "design": {"base": "Se", "second": "Te", "second_percent": 15, "third": "Si", "third_percent": 25, "fourth": null, "fourth_percent": 0}, "nominal_atomic_percent": {"Se": 60.0, "Si": 25.0, "Te": 15.0}, "method": "A learned potential (a NEP) cooled 6 melts of about 100 atoms (starting temperature 1200 K) at 0.7 K/ps, under 0.3 GPa, and another, PET-MAD, annealed them. r²SCAN+rVV10 then relaxed each glass's atoms and volume at 0 K. The melts were cooled under a load, which was chosen to bring six trial glasses near their measured densities. So fast a quench leaves more disorder than a real glass has, and the composition may really crystallise or unmix. VASP then calculated the cells in r²SCAN+rVV10 at one k-point, without spin. A learned potential proposes how the ions follow a strain or a field, and directions in which it slides are pinned. That can leave one cell's modulus a fifth too high. The moduli are Voigt's averages, an upper bound. Neighbours are counted within 0.4 Å of the sum of their covalent radii but not across four-membered rings, and their means are over the atoms. The mean bond length averages each kind of bond's median. The formation energy is from the elements' crystals and molecules, with no correction. The electrons' responses are plain r²SCAN's. The spectrum is of independent electrons on a finer mesh, with the empty bands raised by HSE06's shift. Tauc's line is fitted where α is 100,000 to 400,000 per cm. The index is at 1550 nm, from that spectrum alone. The index leaves out the defects' absorption, below the Tauc gap or under 0.25 eV in r²SCAN. A nearly gapless cell's index can be a fifth from the others'.", "check_against_measurements": {"summary": "Against measurements on chalcogenide films and glasses, this method's mean error, and its root-mean-square error in a change, were: density 3% low and 4% (32 cases, and 1 with no value); Young's modulus 14% low and 20% (32 cases); index 7% high and 11% (18 cases); dielectric constant κ 4% high and 24% (8 cases, and 2 with no value); Tauc gap 22% low and 29% (27 cases). Over amorphous materials of all sorts, they were 1% high and 2% for 50 bond lengths, and 1% high and 13% for 53 coordination numbers. Between like materials the Tauc gap did no better than predicting no change. There were too few cases to judge dielectric constant κ. No formation energy or thermal conductivity was compared.", "properties": {"density": {"bar": "met", "least_change_taken_as_resolved": "10%"}, "Young's modulus": {"bar": "missed, with an error in a change of 20%, against a bar of 13% and 44% for predicting no change", "least_change_taken_as_resolved": "22%"}, "refractive index": {"bar": "missed, with an error in a change of 11%, against a bar of 3.5% and 22% for predicting no change", "least_change_taken_as_resolved": "13%"}, "mean bond length": {"bar": "missed, with an error in a change of 2.7% among films, against a bar of 2% and 22% for predicting no change", "least_change_taken_as_resolved": "4%"}, "mean coordination number": {"bar": "missed, with an error in a change of 13% (15% among films), against a bar of 10% and 69% for predicting no change", "least_change_taken_as_resolved": "17%"}}, "failed": {"Tauc gap, between like materials": "an error in a change of 29%, against a bar of 9% and 24% for predicting no change"}}, "remarks": ["Tauc's line is fitted to the cells' mean r²SCAN spectrum of independent electrons, raised by that much, where α is 100,000 to 400,000 cm⁻¹."], "density_g_per_cm3": {"mean": 3.831, "standard_error": 0.024, "cells": 6}, "youngs_modulus_gpa": {"mean": 12.479, "standard_error": 0.826, "cells": 6}, "refractive_index": {"mean": 2.381, "standard_error": 0.024, "cells": 4}, "static_dielectric_constant": {"mean": 7.612, "standard_error": 0.357, "cells": 4}, "tauc_gap_ev": {"mean": 1.684, "standard_error": 0.063, "cells": 4}, "mean_coordination": {"mean": 2.507, "standard_error": 0.004, "cells": 6}, "mean_bond_length_angstrom": {"mean": 2.356, "standard_error": 0.002, "cells": 6}, "formation_energy_ev_per_atom": {"mean": -0.279, "standard_error": 0.004, "cells": 6}, "neighbours": {"Se": {"Se": {"number": 0.156, "median_distance_angstrom": 2.374}, "Si": {"number": 1.608, "median_distance_angstrom": 2.289}, "Te": {"number": 0.233, "median_distance_angstrom": 2.581}}, "Si": {"Se": {"number": 3.86, "median_distance_angstrom": 2.289}, "Si": {"number": 0.027, "median_distance_angstrom": 2.322}, "Te": {"number": 0.113, "median_distance_angstrom": 2.532}}, "Te": {"Se": {"number": 0.933, "median_distance_angstrom": 2.581}, "Si": {"number": 0.189, "median_distance_angstrom": 2.532}, "Te": {"number": 0.933, "median_distance_angstrom": 2.753}}}, "spectrum": {"note": "Near and below the gap it includes the defect states that so fast a quench leaves.", "photon_energy_ev": [0.7, 1.2, 1.7, 2.2, 2.7, 3.2, 3.7, 4.2, 4.7], "epsilon_2": [0.0, 0.0, 0.194, 1.208, 2.28, 3.653, 4.695, 5.012, 5.24]}, "notes_on_the_results": {"remarks": ["HSE06's highest filled and lowest empty levels at Γ, which may be a defect's, lie 1.31, 1.65, 1.76, 1.82 eV apart in the cells. It puts the six levels on each side of the gap 0.57 eV further apart, on average, than r²SCAN does.", "The cells' own indices are 2.444, 2.350, 2.338, 2.390, and those cells' mean density is 3.847 g/cm³."]}, "run_times": ["melt and quench on a learned NEP in LAMMPS, and an anneal on PET-MAD-S 1.6, 6 runs (100 atoms): 828 to 1,254 s each on 4 vCPUs (AMD EPYC).", "r²SCAN+rVV10 relaxation in VASP, 6 runs (100 atoms): 381 to 926 s each on 16 vCPUs (AMD EPYC, Intel Xeon).", "r²SCAN response to a field in VASP, 4 runs (100 atoms): 1,078 to 2,632 s each on 16 vCPUs (AMD EPYC, Intel Xeon).", "r²SCAN+rVV10 force constants in VASP, 4 runs (100 atoms): 447 to 548 s each on 16 vCPUs (AMD EPYC, Intel Xeon).", "r²SCAN+rVV10 elastic constants in VASP, 6 runs (100 atoms): 773 to 1,281 s each on 16 vCPUs (AMD EPYC, Intel Xeon).", "HSE06 levels in VASP, 4 runs (100 atoms): 130 to 207 s each on 16 vCPUs (AMD EPYC).", "r²SCAN optical spectrum in VASP, 4 runs (100 atoms): 491 to 1,062 s each on 16 vCPUs (AMD EPYC)."]}